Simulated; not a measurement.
{"formula": "BaAgInP2", "space_group": "C2/m", "property": "band gap", "method": {"name": "HSE06, without phonons or spin–orbit coupling, but for the values that name the coupling", "program": "dft", "known_error": "In our tests on 80 compounds of Cu or Ag, HSE06 missed the measured gap by 0.35 eV on average, and was usually too narrow."}, "notes": ["Coordinates of k are in the reciprocal axes of the conventional cell."], "structure": {"cell": {"a": 13.183, "b": 4.313, "c": 9.307, "beta": 98.81}, "sites": [["Ba", "4i", 0.1623, 0, 0.1828], ["Ag", "4i", 0.163, 0, 0.5649], ["In", "4i", 0.4433, 0, 0.3094], ["P", "4i", 0.1253, 0, 0.8356], ["P", "4i", 0.3697, 0, 0.5804]], "relaxed_in": "r²SCAN+rVV10", "starting_structure": "a calculated one from the Alexandria database"}, "values": {"band_gap_eV": 0.65, "gap_type": "indirect", "valence_top_at": "zone-boundary point k = (0, 0, 0.5)", "conduction_bottom_at": "Γ", "least_direct_gap_eV": 0.83, "least_direct_gap_at": "Γ", "band_gap_with_spin_orbit_eV": 0.65}, "ground_state": {"method": "r²SCAN+rVV10", "program": "dft", "energy_above_hull_meV_per_atom": 99, "band_gap_eV": 0.31, "magnetic_order": "none"}, "notes_on_the_results": {"notes": ["Spin–orbit coupling doesn't change the gap in r²SCAN on this structure, and so is taken not to change HSE06's."]}, "run_times": {"this_property": ["HSE06 single point with band energies (10 atoms, 60 k-points, bands at 7 k-points): 22 s on 16 vCPUs (AMD EPYC).", "r²SCAN single point, 2 runs (10 atoms): 9 s (48 k-points) and 17 s (162 k-points) on 4 vCPUs (AMD EPYC).", "r²SCAN single point with band energies, 2 runs (10 atoms, 108 k-points): 7 s (bands at 50 k-points) and 17 s (bands at 139 k-points) on 16 vCPUs (AMD EPYC).", "r²SCAN single point with band energies (10 atoms, 108 k-points, bands at 10 k-points): 11 s on 4 vCPUs (AMD EPYC).", "r²SCAN+SOC single point with band energies (10 atoms, 60 k-points, with a search for the band edges over many further k-points): 16 s on 16 vCPUs (AMD EPYC).", "Together these used 19 vCPU-minutes.", "Of these, the runs added for a study of the band edges with spin–orbit coupling (methods run: r²SCAN, r²SCAN+SOC) used 13 vCPU-minutes.", "A calculation may also rest on runs that weren't added for it."]}}